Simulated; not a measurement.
{"formula": "ThPu2O6", "space_group": "P-3m1", "property": "refractive index and optical absorption", "method": {"name": "r²SCAN by independent particles, moved to HSE06's gap, without excitons, local fields, phonons or spin–orbit coupling", "program": "dft", "known_error": "In our test on PbTe, whose gap spin–orbit coupling nearly closes, this method falsely made it a solar cell of 28% efficiency."}, "notes": ["Spin–orbit coupling, which is left out, splits a partly filled f shell, and may change the gap and this spectrum markedly.", "The onsets share the error of HSE06's gap. In our tests on four magnetic dioxides of actinides, HSE06 missed the measured gap by 0.3 eV on average.", "Coordinates of k are in the reciprocal axes of the conventional cell.", "The remaining notes are on the crystal's structure and ground state.", "A partly filled 5f shell has several states in r²SCAN, and a calculation can end in one that is up to 0.1 eV per atom above the lowest, with another gap and another ranking of the magnetic orders.", "r²SCAN puts the filled 5f levels of plutonium too high and the empty ones too low, so the real gap may be much wider than r²SCAN's, as it was by 1.5 to 2 eV in our tests of three dioxides.", "With spin–orbit coupling a gap in r²SCAN is usually too narrow, so it needn't be nearer the real one than the gap without.", "r²SCAN can choose the wrong magnetic order, or give one to a crystal that really has none."], "caution": "Some of these results are doubtful; see the notes after them.", "structure": {"cell": {"a": 3.859, "c": 9.537}, "sites": [["Th", "1a", 0, 0, 0], ["Pu", "2d", "1/3", "2/3", 0.337], ["O", "2c", 0, 0, 0.2585], ["O", "2d", "1/3", "2/3", 0.0878], ["O", "2d", "1/3", "2/3", 0.5851]], "relaxed_in": "r²SCAN", "starting_structure": "a guess, made by putting other elements into another crystal's structure, and relaxing or resizing it with learned potentials"}, "values": {"refractive_index_at_long_wavelengths": 2.23, "electronic_permittivity": 4.97, "refractive_index_at_589_nm": 2.32, "refractive_index_at_589_nm_by_polarisation": {"across c": 2.38, "along c": 2.21}, "birefringence_at_long_wavelengths": 0.123, "birefringence_at_589_nm": 0.175, "abbe_number": null, "onset_of_direct_absorption_at_1_per_μm_eV": 2.96, "onset_above_band_gap_eV": 0.71, "onset_of_direct_absorption_at_10_per_μm_eV": 2.99, "direct_absorption_at_589_nm_per_μm": 0, "efficiency_of_an_ideal_solar_cell_0.5_μm_thick_by_direct_absorption_percent": 3.7}, "ground_state": {"method": "r²SCAN", "program": "dft", "energy_above_hull_meV_per_atom": 14, "magnetic_order": "ferromagnetic", "kind_of_order_is_decided_in_this_method": false}, "notes_on_the_results": {"notes": ["Spin–orbit coupling takes much of r²SCAN's gap, so this spectrum, which lacks it, may be far from the real one.", "Every transition is moved up by 1.80 eV, which makes the least direct gap 2.96 eV, as in HSE06. The band gap in HSE06 is 2.25 eV, and without phonons nothing is absorbed between the two.", "The transition across r²SCAN's least direct gap, at a point near k = (0.21, 0.21, 0.48), is weak: its Kane energy 2|p|²/m is 0.03 eV, as a mean over polarisations (0.04 across c and 0.01 along c). No transition at that point up to 3.0 eV higher has a mean Kane energy of 1 eV. But absorption is strong just above that gap, so the transition across the least direct gap doesn't describe the edge.", "Up to 10 eV, the mean ε₂, smoothed by 0.1 eV, has 5 peaks, of which the lowest in energy and the most prominent are 2.4 at 3.8 eV, 4.4 at 6.9 eV, 4.2 at 7.9 eV and 4.3 at 9.0 eV.", "The mean index rises by 0.1046 from 656 to 486 nm, for an Abbe number of 12.7, which doesn't count, since with phonons the crystal would absorb some of that light across its indirect gap.", "Sunlight (AM1.5G) offers 9.7 mA/cm² above the band gap of 2.25 eV, of which a film 500 nm thick on a mirror, with no reflection at its front, absorbs 2.1 by direct transitions. With only the radiative loss of a perfect absorber with that gap, a film's efficiency would be 3.7%. With so indirect a gap a real film also absorbs with a phonon's help, as silicon does, and could be far more efficient. That is as uncertain as the absorption near the edge.", "The shift exceeds the gap that it corrects, so the strength of the absorption near the edge is uncertain. Where that absorption is strong, the index is uncertain too, even at long wavelengths. In a magnet one shift for all transitions is crude, and those within an ion's own shell, which colour many such crystals, are missing. With Pu, spin–orbit coupling could lower the edge by anything from almost nothing to about 1.2 eV, and no value from this spectrum is corrected for that. If p, d or f levels of Pu form a band edge, spin–orbit coupling mixes them, which can brighten a weak or forbidden transition, though not one that parity forbids. r²SCAN misplaces the f levels of Pu, so the transitions from or to them are unreliable.", "The remaining notes are on the crystal's structure and ground state.", "The ground state's moments on plutonium are the spins alone, without the orbital moments that spin–orbit coupling brings. The real moments on plutonium, and their order, may be quite different, or they may vanish.", "The magnetic order is undecided, since the lowest states are too close to rank with confidence."]}, "run_times": {"this_property": ["HSE06 single point with band energies, 3 runs (9 atoms, 81 k-points, spin-polarised): from 63 s (bands at 1 k-point) to 15 min (bands at 5 k-points) on 16 vCPUs, summing to 19 min.", "PBEsol+U single point, 2 runs (9 atoms, 36 k-points, spin-polarised): 9 to 22 s each on 4 vCPUs (Intel Xeon).", "PBEsol+U search for the lowest filling of the orbitals (9 atoms, 36 k-points, spin-polarised, light settings): 1.8 min on 4 vCPUs (Intel Xeon).", "r²SCAN single point with independent-particle optics, 2 runs (9 atoms, 400 k-points, spin-polarised): 2.2 min (1 k-point for the optics, 49 empty bands) and 18 min (64 empty bands, k·p interpolation between the k-points) on 4 vCPUs (Intel Xeon).", "Together these used 6.6 vCPU-hours."]}}